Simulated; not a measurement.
{"formula": "Ba8InGa2", "space_group": "Imm2", "property": "magnetic ground state among collinear orders", "method": {"name": "r²SCAN", "program": "dft", "known_error": "On metals with no moment on V to Ni or in an f shell in our tests, it told rightly whether a magnet has a net moment or is an antiferromagnet in 4 of 7, gave moments to 7 of 18 that have no magnetic order, and made weak magnets' moments several times too large. Its competing phases and elements may have used any of our builds. Put on one zero, their energies agreed within 0.13 meV per atom in nine of ten, but about one magnetic run in fifty ended in another state."}, "notes": ["The moments are spins alone, and a site's is that within a sphere whose radius is about 0.4 of its atom's shortest bond.", "A label such as Ba1 counts that element's sites, in the structure's order.", "The polarisation is averaged over about 0.1 eV."], "caution": "Some of these results are doubtful; see the notes after them.", "values": {"magnetic_order": "ferromagnetic", "kind_of_order_is_decided_in_this_method": false, "net_moment_μB_per_formula_unit": 1.16, "magnetisation_T": 0.028, "site_moments_μB": {"Ba1": 0.06, "Ba3": 0.04, "Ba4": 0.08, "Ba5": 0.07, "In": -0.07, "Ga": -0.18}, "spin_polarisation_at_fermi_level_percent": 69, "list_of_orders": [{"order": "parallel spins", "energy_meV_per_magnetic_atom": 0}, {"order": "no moments", "energy_meV_per_magnetic_atom": 84}]}, "structure": {"cell": {"a": 5.98, "b": 19.861, "c": 8.218}, "sites": [["Ba", "2a", 0, 0, 0], ["Ba", "2b", 0, 0.5, 0.2023], ["Ba", "4d", 0, 0.1587, 0.6357], ["Ba", "4d", 0, 0.211, 0.0969], ["Ba", "4d", 0, 0.3985, 0.7775], ["In", "2a", 0, 0, 0.4192], ["Ga", "4d", 0, 0.3443, 0.3819]], "relaxed_in": "r²SCAN", "starting_structure": "a calculated one from the Alexandria database"}, "ground_state": {"method": "r²SCAN", "program": "dft", "energy_above_hull_meV_per_atom": 11}, "notes_on_the_results": {"notes": ["A rougher run with slight opposed spins ended close enough in energy to parallel spins that those may not be the lowest, so the kind of order isn't decided.", "By their coarse meshes of k-points, the list's energies can be several meV off.", "DFT often gives a metal weak moments that the real one lacks, so this one's may not be real.", "This is the lowest state found from nine collinear starts. The list's distances and energies, per Ga, are from rougher runs with fewer k-points, on the structure relaxed from parallel spins. With the two compared states relaxed and with the full k-points, the best other state lies 82 meV per Ga higher. One rougher run, whose opposed spins are slight within the atomic spheres, ended 22 meV per Ga above parallel spins, and isn't counted among the other states. So parallel spins may lead by less or not at all."]}}